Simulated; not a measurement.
{"property": "how strain changes a hop's barrier", "host": "rhombohedral LaAlO3", "formula": "LaAlO3", "defect": "an interstitial Cl", "symbol": "Cl_i", "method": "Plane-wave PAW DFT, in a supercell of 160 sites with one k-point away from Γ, Gaussian smearing of 0.01 eV and no symmetry, at 0 K and without vibrations, dispersion or spin–orbit coupling. The starts are the lowest form and the highest saddle of the lowest path for long-range travel that a search with elastic bands had found in r²SCAN, without strain and with an older build. r²SCAN relaxed the atoms to 0.005 eV/Å without strain, and to 0.01 at each strain of the series. The saddle, to twice those forces, came from a minimum-mode search that tested its curvature and order once but not its ends, and was mostly followed by relaxations across that mode and our own Newton steps along it. HSE06 and PBEsol each moved the atoms again, without strain. Each method has its own lattice and elastic constants, and its cutoff's middle is 570 eV in r²SCAN, 510 eV in HSE06 and 510 eV in PBEsol. Each relaxed cell was searched for lower electronic states. A strained one starts from the unstrained structure and magnetic order, so another form may come lower under strain. Dipoles come from the stress less the perfect supercell's, averaged over the defect's own symmetry. Charged formation energies have Kumagai and Oba's correction, with r²SCAN's static permittivity and its slope in the strain. Their dipoles take the band edge's own slope, in place of the program's estimated offset. A barrier is a plain difference of energies.", "known_error": "This kind missed its check against measurements. The main methods missed five measured migration volumes, all small, by 93% of their mean size on average. Only one was in a host with a gap, germanium, where r²SCAN has the right sign but over twice the size. No saddle's anisotropy was checked. A migration volume can depend on the supercell's size, mostly in oxides and Ge. In r²SCAN a larger supercell changed 13 of 77 migration volumes by over 10% and 0.5 Å³, with a median of 19% among those. Ten of them were among the 32 in oxides, and two among the five in Ge.", "definitions": "Strain and stress are positive in tension. The conventional cell's a lies along x and its b in the plane of x and y, and tensors are listed as xx, yy, zz, yz, xz and xy. The elastic dipole is minus the formation energy's slope in the strain, with the atoms' chemical potentials fixed. The relaxation volume is that energy's slope in the pressure, where 1 Å³ is 6.24 meV/GPa. It's the crystal's change of volume at a fixed number of sites. An atom's listed neighbours are only its nearest, and may leave out bonds that are over about a tenth longer. A charged defect's values depend on where its electrons go, and have the Fermi level tied to the valence band's top unless they name the conduction band. Where a strain splits either edge, dipoles and slopes take its mean. The barrier is the saddle's energy over the lowest form's, which needn't lie beside it, and leaves out the defect's formation. The migration dipole is the saddle's less the mean over the lowest form's orientations, and a positive migration volume means that pressure raises the barrier. Under biaxial strain the crystal is a film on the named plane with a free face, and under uniaxial stress a bar along the named direction with free sides, both by linear elasticity. Slopes are for the printed orientation under each equivalent plane or direction. The series takes at each sign the one that lowers the energy most, as if the defect could turn, and does so for the form and the saddle separately, so it gives the easiest copy of this hop, which needn't be enough for long-range travel. The barrier's slopes hold only while a strain splits the lowest form's orientations by less than kT.", "notes": ["This host's stress is far from linear in a strain of 1%, so its elastic constants, and the volumes and slopes that rest on them, are rough.", "In its lowest form the added Cl has taken a site of O, and the atom between the sites is the O that it ousted.", "Another saddle on the path lay within 0.15 eV of this one, and could become the highest under strain.", "Another form lay within 0.15 eV of the lowest, and could fall below it under strain.", "Another path's top lay within 0.15 eV of this saddle, and could come lower under strain.", "This charge needn't be the stable one at a given Fermi level.", "At a biaxial strain of -1% in r²SCAN, the lowest form may have changed its form, as an atom moved 0.18 Å and its energy is 24 meV lower than the stresses account for.", "At a uniaxial strain of +1% in r²SCAN, the lowest form may have changed its form, as its energy is 17 meV higher than the stresses account for.", "The series has no value for the lowest form at a biaxial strain of -2%, since the whole supercell distorted, so the strained host may not be stable around it.", "In r²SCAN even the far atoms around the saddle moved by a mean 0.11 Å, so its dipole probably depends on the supercell.", "At a uniaxial strain of +1% in r²SCAN, the saddle may have changed its form, as its energy is 24 meV higher than the stresses account for.", "The series has no value for the saddle at a biaxial strain of -2%, since the whole supercell distorted, so the strained host may not be stable around it."], "host_crystal": {"space_group": "R-3c", "a_b_c_Å": {"r²SCAN": [5.369, 5.369, 13.111], "HSE06": [5.359, 5.359, 13.07], "PBEsol": [5.354, 5.354, 13.05]}, "volume_per_atom_Å3": {"r²SCAN": 10.91, "HSE06": 10.83, "PBEsol": 10.8}, "bulk_modulus_GPa": {"r²SCAN": 200, "HSE06": 200, "PBEsol": 195}, "elastic_constants_in_r²SCAN_GPa": {"C11": 335, "C12": 164, "C13": 95, "C14": 47, "C24": -47, "C33": 427, "C44": 114, "C56": 47, "C66": 86}, "band_gap_eV": {"r²SCAN": 4.39, "HSE06": 5.46, "PBEsol": 3.94}, "gap_under_pressure_meV_per_GPa": {"r²SCAN": -5.9, "HSE06": -9.1, "PBEsol": -7.3}}, "lowest_form": {"charge": 1, "net_spin_μB": 0, "structure_in_r²SCAN": {"point_group_within_0.1_Å": "1", "in_words": "One Cl has 2 Al at 2.22 Å, 1 O at 2.63 Å and 4 La at 2.75 to 2.97 Å, and lies on a site of O, which in the perfect crystal has 6 neighbours at a mean 2.42 Å. One O lies between the sites, with 1 O at 1.42 Å, 1 Al at 1.80 Å and 2 La at 2.40 to 2.44 Å. The host's other largest moves are O by 0.59 Å, Al by 0.44 Å and O by 0.43 Å.", "nearest_atoms_Å": ["O -0.93 0.16 1.12", "Cl 0.93 -0.16 -1.12", "O -0.07 1.26 0.86", "Al -0.80 -1.14 -0.12", "Al 2.34 0.87 -2.50", "O -2.16 -1.76 0.76", "La -0.52 -0.87 3.24", "La -3.29 0.76 0.93", "La 2.26 -2.56 -1.26", "La 2.35 0.83 1.08", "La -0.58 -0.83 -3.52", "La -0.56 2.40 -1.30"]}, "Bader_charges_and_volumes_in_r²SCAN": "Cl -0.84 e and 16.4 Å³; O -0.83 e and 8.7 Å³; the perfect host's Al +2.60 e and 3.0 Å³; the perfect host's La +2.14 e and 16.6 Å³; the perfect host's O -1.58 e and 11.6 Å³", "elastic_dipole_eV": {"r²SCAN": [28.9, 42.3, 31.1, 1.7, -1.0, 11.8], "HSE06": [28.6, 42.5, 30.8, 1.8, -1.1, 12.2], "PBEsol": [26.7, 40.8, 30.0, 2.5, -1.6, 11.3]}, "relaxation_volume_Å3": {"r²SCAN": 27.3, "HSE06": 27.2, "PBEsol": 26.7}, "relaxation_volume_with_the_Fermi_level_at_the_conduction_band_Å3": {"r²SCAN": 26.4, "HSE06": 25.8, "PBEsol": 25.5}}, "saddle": {"charge": 1, "net_spin_μB": 0, "structure_in_r²SCAN": {"point_group_within_0.1_Å": "1", "in_words": "One Cl has 1 O at 1.81 Å, 1 Al at 2.11 Å and 2 La at 2.63 to 2.76 Å, and lies 0.40 Å from a site of O, which in the perfect crystal has 6 neighbours at a mean 2.42 Å. One O lies between the sites, with 1 Al at 1.80 Å, 1 Cl at 1.81 Å, 1 O at 1.88 Å and 2 La at 2.40 to 2.44 Å. One O has 1 Al at 1.85 Å, 1 O at 1.88 Å, 1 Al at 2.15 Å and 2 La at 2.38 to 2.47 Å, and lies 0.67 Å from a site of O, which in the perfect crystal has 6 neighbours at a mean 2.42 Å. The host's other largest moves are Al by 0.38 Å, La by 0.37 Å, Al by 0.34 Å and O by 0.33 Å.", "nearest_atoms_Å": ["Cl 0.07 1.15 -1.39", "O -0.23 0.01 -0.01", "O 0.16 -1.17 1.40", "Al 1.56 -0.17 0.11", "Al -1.43 -1.65 2.21", "Al -1.72 1.62 -2.41", "La 1.31 -3.23 1.06", "La -1.55 1.61 1.20", "O -0.18 -2.35 3.49", "La -1.48 -1.71 -1.19", "La 1.28 -0.08 3.31", "La 1.49 3.35 -1.09", "La 1.36 -0.16 -3.45"]}, "Bader_charges_and_volumes_in_r²SCAN": "Cl -0.37 e and 14.6 Å³; O -0.88 e and 8.5 Å³; O -1.28 e and 10.5 Å³", "elastic_dipole_eV": {"r²SCAN": [30.0, 30.0, 41.9, -8.2, 2.6, -0.1], "HSE06": [27.5, 28.8, 44.8, -9.8, 2.5, 1.2], "PBEsol": [26.2, 26.1, 43.6, -9.8, 1.1, 1.5]}, "relaxation_volume_Å3": {"r²SCAN": 27.0, "HSE06": 26.8, "PBEsol": 26.0}, "relaxation_volume_with_the_Fermi_level_at_the_conduction_band_Å3": {"r²SCAN": 26.1, "HSE06": 25.3, "PBEsol": 24.8}}, "hop": {"largest_moves_between_its_ends": "O by (0.1, -0.8, 0.8) Å", "barrier_eV": {"r²SCAN": 1.71, "HSE06": 2.06, "PBEsol": 1.47}, "migration_dipole_eV": {"r²SCAN": [-5.6, -5.6, 10.8, -8.2, 2.6, -0.1], "HSE06": [-8.0, -6.8, 14.0, -9.8, 2.5, 1.2], "PBEsol": [-7.6, -7.6, 13.7, -9.8, 1.1, 1.5]}, "migration_volume_Å3": {"r²SCAN": -0.3, "HSE06": -0.5, "PBEsol": -0.7}, "slopes_of_the_barrier": {"meV_per_%_of_biaxial_strain": {"(0 0 1)": {"r²SCAN": 160, "HSE06": 210, "PBEsol": 217}}, "meV_per_%_of_strain_under_uniaxial_stress": {"[1 0 0]": {"r²SCAN": -17, "HSE06": -7, "PBEsol": -65}, "[1 1 0]": {"r²SCAN": 79, "HSE06": 70, "PBEsol": 61}, "[0 1 0]": {"r²SCAN": 46, "HSE06": 75, "PBEsol": 89}}}, "classical_rates_with_an_assumed_prefactor_of_1e13_per_s": {"at_400_°C": {"log10_of_hops_per_s": {"r²SCAN": 0.2, "HSE06": -2.4, "PBEsol": 2.0}, "factor_at_1_GPa_of_pressure": {"r²SCAN": 1.0, "HSE06": 1.1, "PBEsol": 1.1}, "range_of_the_methods_in_decades": 4.4}}}, "agreement_of_the_methods": "Each of the defect's volumes and slopes has 3 methods. Of the 9 that aren't close to zero, they agree on every sign, and their range is a median 23% of the largest size.", "series_in_r²SCAN": {"hydrostatic_pressure": {"volume_change_%": [-1.5, 0.0, 1.5], "pressure_GPa": [3.11, 0.0, -2.89], "lowest_form": {"mean_distance_from_Cl_to_its_2_nearest_Al_Å": [2.206, 2.222, 2.239]}, "saddle": {"mean_distance_from_Cl_to_its_1_nearest_O_Å": [1.81, 1.814, 1.818]}, "barrier_eV": [1.707, 1.712, 1.718]}, "biaxial_strain_on_(0 0 1)": {"strain_%": [-2.0, -1.0, 0.0, 1.0, 2.0], "stress_GPa": [-9.87, -4.75, 0.0, 4.41, 8.51], "volume_change_per_unit_strain": 1.56, "lowest_form": {"mean_distance_from_Cl_to_its_2_nearest_Al_Å": [null, 2.214, 2.222, 2.242, 2.263]}, "saddle": {"mean_distance_from_Cl_to_its_1_nearest_O_Å": [null, 1.811, 1.814, 1.813, 1.811]}, "barrier_eV": [null, 1.611, 1.712, 1.858, 1.954]}, "uniaxial_stress_along_[1 0 0]_unless_another_is_named": {"strain_%": [-1.0, 0.0, 1.0], "stress_GPa": [-2.92, 0.0, 3.09], "volume_change_per_unit_strain": 0.35, "lowest_form": {"direction": ["[1 0 0]", null, "[1 1 0]"], "mean_distance_from_Cl_to_its_2_nearest_Al_Å": [2.215, 2.222, 2.237]}, "saddle": {"direction": ["[1 1 0]", null, "[1 0 0]"], "mean_distance_from_Cl_to_its_1_nearest_O_Å": [1.814, 1.814, 1.809]}, "barrier_eV": [1.748, 1.712, 1.9]}}, "run_times": ["r²SCAN relaxation and search for lower states of the perfect supercell, in the DFT code (160 atoms): 339 s on 8 vCPUs (AMD EPYC).", "r²SCAN relaxation and search for lower states, in the DFT code, 2 runs (161 atoms): 196 to 833 s each on 8 vCPUs (AMD EPYC, Intel Xeon).", "r²SCAN relaxations and searches for lower states under strain of the perfect supercell, in the DFT code, 4 runs (160 atoms): 477 to 950 s each on 8 vCPUs (AMD EPYC).", "r²SCAN relaxations and searches for lower states under strain, in the DFT code (161 atoms): 5,510 s on 8 vCPUs (Intel Xeon).", "r²SCAN saddle search and search for lower states, in the DFT code (161 atoms): 2,597 s on 8 vCPUs (Intel Xeon).", "r²SCAN saddle searches and searches for lower states under strain, in the DFT code (161 atoms): 3,025 s on 8 vCPUs (AMD EPYC).", "HSE06 relaxation and search for lower states of the perfect supercell, in the DFT code (160 atoms): 37 s on one H200.", "HSE06 relaxation and search for lower states, in the DFT code (161 atoms): 39 s on one H100.", "HSE06 saddle search and search for lower states, in the DFT code (161 atoms): 141 s on one H100.", "PBEsol relaxation and search for lower states of the perfect supercell, in the DFT code (160 atoms): 165 s on 8 vCPUs (AMD EPYC).", "PBEsol relaxation and search for lower states, in the DFT code (161 atoms): 161 s on 8 vCPUs (AMD EPYC).", "PBEsol saddle search and search for lower states, in the DFT code (161 atoms): 350 s on 8 vCPUs (Intel Xeon)."]}